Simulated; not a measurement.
{"formula": "C17H18N4S", "space_group": "P-1", "property": "electric field gradients and quadrupole couplings", "method": {"name": "r²SCAN+rVV10", "program": "dft", "known_error": "In our tests on 74 crystals, 83 quadrupole couplings of various elements lay typically 10% from the measured ones, and within 25% four times in five, though small ones can be far off."}, "notes": ["The gradients are for atoms at rest. Vzz is the tensor's principal value of largest size. A coupling is the size of eQVzz/h, for the isotope's tabulated quadrupole moment Q (Stone, IAEA, INDC(NDS)-0833, 2021). A site's number counts its element's sites in the structure's order.", "Our tests had no ²H, and no ¹⁴N in a molecule. Where water or a CH₃, NH₃ or NH₄ group turns, a measured coupling is an average, and can be far smaller.", "The remaining notes are on the crystal's structure and ground state.", "In a crystal of molecules, the gap in r²SCAN+rVV10 was typically 35 to 45% narrower than by G₀W₀ in our tests."], "caution": "Some of these results are doubtful; see the notes after them.", "structure": {"cell": {"a": 7.233, "b": 8.432, "c": 12.941, "alpha": 78.06, "beta": 80.36, "gamma": 88.03}, "sites": [["C", "2i", 0.0014, 0.4674, 0.1646], ["C", "2i", 0.0275, 0.4153, 0.3516], ["C", "2i", 0.0217, 0.4823, 0.7384], ["C", "2i", 0.0751, 0.3143, 0.158], ["C", "2i", 0.1018, 0.2612, 0.3461], ["C", "2i", 0.1288, 0.2131, 0.5443], ["C", "2i", 0.125, 0.2121, 0.2473], ["C", "2i", 0.1588, 0.1547, 0.441], ["C", "2i", 0.26, 0.9751, 0.0146], ["C", "2i", 0.2691, 0.8075, 0.0437], ["C", "2i", 0.3099, 0.0509, 0.9077], ["C", "2i", 0.3242, 0.7156, 0.9661], ["C", "2i", 0.3668, 0.9601, 0.8302], ["C", "2i", 0.3718, 0.7902, 0.8581], ["C", "2i", 0.3699, 0.7723, 0.5024], ["C", "2i", 0.4165, 0.6944, 0.7741], ["C", "2i", 0.4835, 0.5233, 0.7974], ["H", "2i", -0.0087, 0.5433, 0.5736], ["H", "2i", -0.0172, 0.2498, 0.5642], ["H", "2i", 0.0375, 0.4529, 0.9057], ["H", "2i", 0.0779, 0.363, 0.7324], ["H", "2i", 0.0907, 0.2742, 0.0825], ["H", "2i", 0.1587, 0.1226, 0.6128], ["H", "2i", 0.1837, 0.0932, 0.243], ["H", "2i", 0.2183, 0.3183, 0.5374], ["H", "2i", 0.2189, 0.0457, 0.0756], ["H", "2i", 0.2336, 0.7479, 0.1271], ["H", "2i", 0.2849, 0.9478, 0.5822], ["H", "2i", 0.3091, 0.1822, 0.8847], ["H", "2i", 0.3242, 0.5846, 0.9902], ["H", "2i", 0.3717, 0.4852, 0.2426], ["H", "2i", 0.4124, 0.0202, 0.7477], ["H", "2i", 0.3987, 0.4443, 0.7669], ["H", "2i", 0.4733, 0.5774, 0.5992], ["H", "2i", 0.4803, 0.4764, 0.8824], ["N", "2i", 0.2344, 0.0187, 0.4252], ["N", "2i", 0.2933, 0.919, 0.5087], ["N", "2i", 0.3888, 0.7688, 0.6803], ["N", "2i", 0.4228, 0.6936, 0.596], ["S", "2i", 0.3968, 0.6903, 0.3934]], "relaxed_in": "r²SCAN+rVV10", "starting_structure": "a measured one from the Crystallography Open Database"}, "values": {"sites": {"C1": {"Vzz_1e21_V_per_m2": 2.88, "asymmetry": 0.22}, "C2": {"Vzz_1e21_V_per_m2": 2.91, "asymmetry": 0.11}, "C3": {"Vzz_1e21_V_per_m2": 2.86, "asymmetry": 0.17}, "C4": {"Vzz_1e21_V_per_m2": 2.89, "asymmetry": 0.19}, "C5": {"Vzz_1e21_V_per_m2": 2.56, "asymmetry": 0.43}, "C6": {"Vzz_1e21_V_per_m2": 0.8, "asymmetry": 0.47}, "C7": {"Vzz_1e21_V_per_m2": 3.13, "asymmetry": 0.14}, "C8": {"Vzz_1e21_V_per_m2": 2.33, "asymmetry": 0.36}, "C9": {"Vzz_1e21_V_per_m2": 3.05, "asymmetry": 0.15}, "C10": {"Vzz_1e21_V_per_m2": 2.98, "asymmetry": 0.12}, "C11": {"Vzz_1e21_V_per_m2": 2.96, "asymmetry": 0.23}, "C12": {"Vzz_1e21_V_per_m2": 2.7, "asymmetry": 0.23}, "C13": {"Vzz_1e21_V_per_m2": 3.15, "asymmetry": 0.17}, "C14": {"Vzz_1e21_V_per_m2": 2.48, "asymmetry": 0.5}, "C15": {"Vzz_1e21_V_per_m2": 1.96, "asymmetry": 0.91}, "C16": {"Vzz_1e21_V_per_m2": 2.46, "asymmetry": 0.4}, "C17": {"Vzz_1e21_V_per_m2": 0.79, "asymmetry": 0.38}, "H1": {"Vzz_1e21_V_per_m2": 2.95, "asymmetry": 0.08, "isotope": "2H", "quadrupole_coupling_size_MHz": 0.204, "highest_NQR_line_MHz": 0.157}, "H2": {"Vzz_1e21_V_per_m2": 2.66, "asymmetry": 0.03, "isotope": "2H", "quadrupole_coupling_size_MHz": 0.184, "highest_NQR_line_MHz": 0.139}, "H3": {"Vzz_1e21_V_per_m2": 2.9, "asymmetry": 0.06, "isotope": "2H", "quadrupole_coupling_size_MHz": 0.201, "highest_NQR_line_MHz": 0.154}, "H4": {"Vzz_1e21_V_per_m2": 2.87, "asymmetry": 0.06, "isotope": "2H", "quadrupole_coupling_size_MHz": 0.199, "highest_NQR_line_MHz": 0.152}, "H5": {"Vzz_1e21_V_per_m2": 2.89, "asymmetry": 0.08, "isotope": "2H", "quadrupole_coupling_size_MHz": 0.2, "highest_NQR_line_MHz": 0.154}, "H6": {"Vzz_1e21_V_per_m2": 2.85, "asymmetry": 0.08, "isotope": "2H", "quadrupole_coupling_size_MHz": 0.197, "highest_NQR_line_MHz": 0.152}, "H7": {"Vzz_1e21_V_per_m2": 2.84, "asymmetry": 0.05, "isotope": "2H", "quadrupole_coupling_size_MHz": 0.196, "highest_NQR_line_MHz": 0.149}, "H8": {"Vzz_1e21_V_per_m2": 2.7, "asymmetry": 0.03, "isotope": "2H", "quadrupole_coupling_size_MHz": 0.187, "highest_NQR_line_MHz": 0.141}, "H9": {"Vzz_1e21_V_per_m2": 2.96, "asymmetry": 0.07, "isotope": "2H", "quadrupole_coupling_size_MHz": 0.204, "highest_NQR_line_MHz": 0.157}, "H10": {"Vzz_1e21_V_per_m2": 2.87, "asymmetry": 0.06, "isotope": "2H", "quadrupole_coupling_size_MHz": 0.198, "highest_NQR_line_MHz": 0.152}, "H11": {"Vzz_1e21_V_per_m2": 3.23, "asymmetry": 0.18, "isotope": "2H", "quadrupole_coupling_size_MHz": 0.223, "highest_NQR_line_MHz": 0.177}, "H12": {"Vzz_1e21_V_per_m2": 2.91, "asymmetry": 0.06, "isotope": "2H", "quadrupole_coupling_size_MHz": 0.201, "highest_NQR_line_MHz": 0.154}, "H13": {"Vzz_1e21_V_per_m2": 2.89, "asymmetry": 0.06, "isotope": "2H", "quadrupole_coupling_size_MHz": 0.2, "highest_NQR_line_MHz": 0.153}, "H14": {"Vzz_1e21_V_per_m2": 2.72, "asymmetry": 0.02, "isotope": "2H", "quadrupole_coupling_size_MHz": 0.188, "highest_NQR_line_MHz": 0.142}, "H15": {"Vzz_1e21_V_per_m2": 2.82, "asymmetry": 0.05, "isotope": "2H", "quadrupole_coupling_size_MHz": 0.195, "highest_NQR_line_MHz": 0.149}, "H16": {"Vzz_1e21_V_per_m2": 2.76, "asymmetry": 0.03, "isotope": "2H", "quadrupole_coupling_size_MHz": 0.191, "highest_NQR_line_MHz": 0.145}, "H17": {"Vzz_1e21_V_per_m2": 2.95, "asymmetry": 0.21, "isotope": "2H", "quadrupole_coupling_size_MHz": 0.204, "highest_NQR_line_MHz": 0.164}, "H18": {"Vzz_1e21_V_per_m2": 2.88, "asymmetry": 0.04, "isotope": "2H", "quadrupole_coupling_size_MHz": 0.199, "highest_NQR_line_MHz": 0.151}, "N1": {"Vzz_1e21_V_per_m2": -10.8, "asymmetry": 0.46, "Vzz_axis": "at 44° to its shortest bond (to C)", "isotope": "14N", "quadrupole_coupling_size_MHz": 5.32, "highest_NQR_line_MHz": 4.6}, "N2": {"Vzz_1e21_V_per_m2": -8.07, "asymmetry": 0.61, "Vzz_axis": "at 90° to the line to its nearest atom, an H", "isotope": "14N", "quadrupole_coupling_size_MHz": 3.99, "highest_NQR_line_MHz": 3.6}, "N3": {"Vzz_1e21_V_per_m2": -10.1, "asymmetry": 0.59, "Vzz_axis": "at 44° to its shortest bond (to C)", "isotope": "14N", "quadrupole_coupling_size_MHz": 4.97, "highest_NQR_line_MHz": 4.47}, "N4": {"Vzz_1e21_V_per_m2": -8.86, "asymmetry": 0.55, "Vzz_axis": "at 88° to the line to its nearest atom, an H", "isotope": "14N", "quadrupole_coupling_size_MHz": 4.38, "highest_NQR_line_MHz": 3.89}, "S": {"Vzz_1e21_V_per_m2": 20.8, "asymmetry": 0.71, "isotope": "33S", "quadrupole_coupling_size_MHz": 34.9, "highest_NQR_line_MHz": 18.8}}}, "ground_state": {"method": "r²SCAN+rVV10", "program": "dft", "energy_above_hull_meV_per_atom": 217, "magnetic_order": "none"}, "notes_on_the_results": {"notes": ["By Löwdin's projections, N1's p orbital along the axis of Vzz holds 1.57 electrons, and the two across it 1.10 each on average; N3's p orbital along the axis of Vzz holds 1.57 electrons, and the two across it 1.12 each on average; N4's p orbital along the axis of Vzz holds 1.58 electrons, and the two across it 1.18 each on average. These counts move charge from anions to cations, so they compare only between sites with like neighbours, and to about 0.03 electron. In our tests such counts followed large changes of a gradient, but not always those of about 10%.", "Where the asymmetry is near 1, Vzz's sign and axis say little.", "The remaining notes are on the crystal's structure and ground state.", "Its volume ends 8% smaller than in the measured structure from which it began. The calculation leaves out thermal and zero-point expansion."]}, "run_times": {"this_property": ["r²SCAN+rVV10 single point with electric field gradients (80 atoms, 60 k-points): 52 s on 16 vCPUs (Intel Xeon).", "r²SCAN+rVV10 single point (80 atoms, 60 k-points): 60 s on 16 vCPUs (Intel Xeon).", "Together these used 30 vCPU-minutes."]}}